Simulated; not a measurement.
{"formula": "InTa3O9", "space_group": "P2_1/m", "property": "Bader charges", "method": {"name": "r²SCAN, with Bader's analysis of the density", "program": "our DFT code", "known_error": "In our tests on over 100 crystals, our DFT code's and VASP's mean charges of an element differed by 0.01 e in the median, and by about 0.3 e at most, in perchlorates, where our DFT code's match a calculation with all the electrons."}, "notes": ["Sites are numbered by element in the order of the structure's list, and are given only where an element's atoms differ by 0.05 e or more.", "A Bader charge is not an oxidation state: in a salt it's usually smaller, and in an alloy it also counts how the atoms share the space.", "Our own script averages the atoms' charges, and gives any maximum of the density on a bond between two like atoms of a non-metal or metalloid to those atoms.", "The values leave out spin–orbit coupling.", "The remaining notes are on the crystal's structure and ground state.", "In a wide-gap oxide of Ti, V, Nb, Ta, Mo or W, the gap in r²SCAN is typically 0 to 15% below the measured edge of absorption, by our tests."], "caution": "The crystal's structure or ground state is in some doubt; see the notes after the results.", "structure": {"cell": {"a": 5.126, "b": 7.393, "c": 8.279, "beta": 91.99}, "sites": [["In", "2e", 0.0268, 0.25, 0.4411], ["Ta", "2a", 0, 0, 0], ["Ta", "4f", 0.474, 0.0078, 0.6964], ["O", "2e", 0.1083, 0.25, 0.9766], ["O", "2e", 0.3244, 0.25, 0.6502], ["O", "2e", 0.3955, 0.25, 0.3177], ["O", "4f", 0.15, 0.5691, 0.7854], ["O", "4f", 0.2552, 0.5527, 0.4718], ["O", "4f", 0.3287, 0.5601, 0.1204]], "relaxed_in": "r²SCAN", "starting_structure": "a calculated one from the Materials Project"}, "values": {"mean_charges_e": {"In": 2.05, "Ta": 3.05, "O": -1.24}, "charges_of_unlike_sites_e": {"Ta1": 3.09, "Ta2": 3.02, "O1": -1.2, "O2": -1.26, "O3": -1.28, "O4": -1.24, "O5": -1.31, "O6": -1.17}, "mean_basin_volumes_Å3": {"In": 11.8, "Ta": 9.1, "O": 13.1}}, "ground_state": {"method": "r²SCAN", "program": "our DFT code", "energy_above_hull_meV_per_atom": 55, "magnetic_order": "none"}, "notes_on_the_results": {"notes": ["The remaining notes are on the crystal's structure and ground state.", "Learned potentials relaxed some other structures of this formula and put them higher, and DFT didn't calculate them, so one may still be lower."]}, "run_times": {"this_property": ["Our DFT code, r²SCAN single point with Bader charges (26 atoms, 144 k-points): 19 s on 16 vCPUs (AMD EPYC)."]}}